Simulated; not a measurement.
{"material": "amorphous Ge₂₇Te₄₀Se₃₃", "family": "infrared chalcogenide glasses", "design": {"base": "Te", "second": "Ge", "second_percent": 27, "third": "Se", "third_percent": 33, "fourth": null, "fourth_percent": 0}, "nominal_atomic_percent": {"Ge": 27.0, "Se": 33.0, "Te": 40.0}, "method": "One cell of this glass, which learned potentials quenched from the melt and DFT then relaxed. One cell's values scatter about the glass's. The melts were cooled under a load, which was chosen to bring six trial glasses near their measured densities. So fast a quench leaves more disorder than a real glass has, and the composition may really crystallise or unmix. VASP then calculated the cells in r²SCAN+rVV10 at one k-point, without spin. A cell counts as relaxed if no force is over 0.15 eV/Å. A learned potential proposes how the ions follow a strain or a field, and directions in which it slides are pinned. That can leave one cell's modulus a fifth too high. The moduli are Voigt's averages, an upper bound. Neighbours are counted within 0.4 Å of the sum of their covalent radii but not across four-membered rings, and their means are over the atoms. The mean bond length averages each kind of bond's median. The formation energy is from the elements' crystals and molecules, whose runs had their own cutoff and k-meshes, with no correction. The electrons' responses are plain r²SCAN's. The spectrum is of independent electrons on a finer mesh, with the empty bands raised by HSE06's shift. Tauc's line is fitted where α is 100,000 to 400,000 per cm. The index is at 1550 nm, from that spectrum alone. The index leaves out the defects' absorption, below the Tauc gap or under 0.25 eV in r²SCAN. A nearly gapless cell's index can be a fifth from the others'.", "check_against_measurements": {"summary": "Against measurements on chalcogenide films and glasses, this method's mean error, and its root-mean-square error in a change, were: density 3% low and 4% (32 cases, and 1 with no value); Young's modulus 14% low and 20% (32 cases); index 7% high and 11% (18 cases); dielectric constant κ 4% high and 24% (8 cases, and 2 with no value); Tauc gap 22% low and 29% (27 cases). Over amorphous materials of all sorts, they were 1% high and 2% for 50 bond lengths, and 1% high and 13% for 53 coordination numbers. Between like materials the Tauc gap did no better than predicting no change. There were too few cases to judge dielectric constant κ. No formation energy or thermal conductivity was compared.", "properties": {"density": {"bar": "met", "least_change_taken_as_resolved": "10%"}, "Young's modulus": {"bar": "missed, with an error in a change of 20%, against a bar of 13% and 44% for predicting no change", "least_change_taken_as_resolved": "22%"}, "refractive index": {"bar": "missed, with an error in a change of 11%, against a bar of 3.5% and 22% for predicting no change", "least_change_taken_as_resolved": "13%"}, "mean bond length": {"bar": "missed, with an error in a change of 2.7% among films, against a bar of 2% and 22% for predicting no change", "least_change_taken_as_resolved": "4%"}, "mean coordination number": {"bar": "missed, with an error in a change of 13% (15% among films), against a bar of 10% and 69% for predicting no change", "least_change_taken_as_resolved": "17%"}}, "failed": {"Tauc gap, between like materials": "an error in a change of 29%, against a bar of 9% and 24% for predicting no change"}}, "atoms_in_the_cell": {"Ge": 27, "Se": 33, "Te": 40}, "density_g_per_cm3": 4.977, "youngs_modulus_gpa": 21.127, "mean_coordination": 2.54, "mean_bond_length_angstrom": 2.541, "formation_energy_ev_per_atom": -0.059, "refractive_index": 3.602, "tauc_gap_ev": 0.785, "bulk_modulus_gpa": 15.033, "shear_modulus_gpa": 8.346, "hse06_gap_between_levels_at_gamma_ev": 0.722, "failures": ["It gave no response to a field. Its ε∞ was very uneven or far too large, as a level in the gap can make it, and is left out."], "structure_from_the_learned_potential": {"cubic_cell_side_angstrom": 14.716, "positions_angstrom": {"Ge": [[2.284, 3.26, 6.087], [4.88, 8.673, 3.456], [12.338, 12.595, 4.155], [4.318, 8.833, 10.399], [0.35, 3.286, 12.675], [6.438, 0.692, 12.908], [12.485, 7.934, 11.85], [0.806, 5.658, 0.874], [9.805, 3.998, 9.393], [12.154, 9.448, 6.311], [3.835, 10.795, 6.396], [13.67, 11.368, 14.324], [10.477, 10.943, 12.939], [9.51, 12.237, 6.165], [7.618, 4.423, 14.137], [11.705, 4.789, 12.233], [2.997, 4.336, 2.694], [7.148, 12.478, 12.22], [10.926, 12.511, 9.757], [4.783, 1.575, 4.248], [0.564, 14.385, 12.999], [9.612, 0.887, 7.822], [4.046, 12.746, 3.313], [14.41, 11.335, 11.92], [0.636, 1.172, 9.745], [5.368, 12.103, 8.877], [0.594, 13.185, 1.859]], "Se": [[8.239, 14.522, 11.654], [11.643, 13.254, 6.303], [3.42, 8.719, 5.453], [8.097, 13.835, 7.237], [1.781, 1.586, 13.631], [11.662, 10.213, 0.139], [13.806, 0.12, 11.214], [5.235, 13.364, 13.314], [9.672, 3.69, 11.761], [5.872, 14.205, 3.81], [11.176, 0.262, 9.46], [11.456, 6.701, 13.646], [6.14, 11.298, 6.765], [11.92, 3.388, 8.601], [3.262, 5.058, 4.915], [3.177, 11.083, 8.723], [1.13, 5.441, 13.224], [12.875, 10.286, 4.176], [2.516, 1.258, 4.892], [5.26, 14.407, 9.357], [10.812, 9.48, 11.086], [12.841, 3.008, 13.408], [4.728, 2.777, 2.153], [8.285, 11.189, 13.869], [6.942, 11.043, 10.329], [2.617, 12.462, 5.213], [13.695, 13.908, 0.116], [1.801, 12.453, 12.404], [0.674, 3.467, 10.337], [8.056, 2.481, 8.83], [0.814, 3.597, 2.081], [4.918, 10.838, 2.253], [11.263, 13.014, 12.212]], "Te": [[11.083, 1.71, 2.154], [7.592, 7.381, 12.983], [11.624, 4.432, 1.646], [9.517, 6.566, 8.916], [0.233, 8.824, 12.5], [9.936, 5.663, 3.353], [10.515, 13.163, 2.384], [13.662, 7.358, 1.512], [6.308, 2.615, 6.076], [14.454, 0.672, 7.381], [8.585, 11.783, 3.733], [6.838, 6.759, 8.259], [3.935, 10.008, 12.8], [14.7, 7.171, 4.146], [14.509, 3.594, 6.718], [9.993, 0.952, 14.442], [8.372, 1.945, 4.252], [0.513, 10.614, 1.589], [7.619, 8.104, 0.982], [4.828, 7.359, 12.782], [2.877, 14.273, 1.512], [14.269, 14.29, 3.938], [6.952, 6.187, 5.581], [2.795, 0.146, 8.521], [7.352, 5.527, 2.023], [4.918, 4.164, 13.763], [13.987, 9.53, 8.216], [7.41, 1.671, 0.472], [13.748, 12.09, 9.292], [9.753, 9.854, 7.262], [12.742, 5.962, 10.123], [3.541, 3.285, 8.368], [7.412, 8.7, 4.447], [3.223, 6.185, 8.05], [10.501, 2.555, 5.981], [12.355, 6.852, 5.636], [0.49, 6.424, 7.177], [5.433, 2.655, 11.548], [3.149, 6.668, 1.553], [1.964, 7.452, 10.306]]}}, "structure_relaxed_by_dft": {"cubic_cell_side_angstrom": 14.777, "positions_angstrom": {"Ge": [[2.275, 3.293, 6.129], [5.031, 8.635, 3.534], [12.166, 12.545, 3.967], [4.394, 8.863, 10.505], [0.291, 3.225, 12.774], [6.471, 0.757, 12.949], [12.745, 7.912, 11.811], [0.716, 5.643, 0.95], [9.843, 4.015, 9.548], [12.105, 9.615, 6.217], [3.873, 10.793, 6.457], [13.839, 11.266, 14.293], [10.678, 11.051, 12.889], [9.424, 12.378, 6.156], [7.53, 4.497, 14.217], [11.762, 4.854, 12.31], [2.949, 4.293, 2.767], [7.274, 12.599, 12.231], [11.05, 12.63, 9.763], [4.71, 1.53, 4.318], [0.585, 14.4, 13.069], [9.56, 0.969, 7.824], [4.047, 12.735, 3.381], [14.499, 11.336, 11.828], [0.766, 1.168, 9.822], [5.405, 12.162, 8.925], [0.623, 13.108, 1.811]], "Se": [[8.302, 14.693, 11.684], [11.542, 13.41, 6.083], [3.597, 8.679, 5.575], [8.035, 13.985, 7.251], [1.72, 1.552, 13.807], [11.748, 10.247, 0.059], [13.925, 0.136, 11.25], [5.354, 13.435, 13.358], [9.606, 3.922, 11.94], [5.844, 14.229, 3.944], [11.169, 0.331, 9.418], [11.765, 6.777, 13.722], [6.168, 11.367, 6.797], [12.029, 3.282, 9.029], [3.214, 5.11, 4.961], [3.252, 11.05, 8.812], [1.015, 5.396, 13.359], [12.154, 10.175, 3.911], [2.391, 1.31, 4.869], [5.168, 14.469, 9.409], [11.237, 9.668, 11.01], [12.794, 2.89, 13.314], [4.697, 2.75, 2.232], [8.449, 11.214, 13.767], [7.065, 11.176, 10.324], [2.585, 12.402, 5.255], [13.774, 13.81, 0.081], [1.838, 12.51, 12.498], [0.974, 3.428, 10.49], [8.08, 2.511, 8.972], [0.743, 3.591, 2.18], [4.819, 10.803, 2.297], [11.414, 13.176, 12.214]], "Te": [[11.057, 1.593, 2.116], [7.681, 7.382, 13.163], [11.646, 4.301, 1.549], [9.668, 6.54, 8.825], [0.426, 8.862, 12.554], [10.019, 5.515, 3.349], [10.281, 13.181, 2.277], [13.701, 7.391, 1.715], [6.215, 2.624, 6.135], [14.391, 0.715, 7.542], [8.407, 11.819, 3.77], [6.969, 6.732, 8.242], [4.082, 10.15, 12.858], [14.736, 7.202, 4.385], [14.562, 3.682, 6.715], [9.94, 0.898, 14.46], [8.299, 1.966, 4.26], [0.519, 10.534, 1.59], [7.779, 8.145, 1.138], [4.915, 7.492, 12.99], [2.887, 14.307, 1.626], [14.28, 14.033, 3.934], [6.935, 6.12, 5.565], [2.761, 0.056, 8.449], [7.444, 5.558, 2.114], [4.81, 4.23, 13.924], [14.387, 10.442, 7.283], [7.388, 1.691, 0.481], [13.953, 12.484, 9.09], [9.836, 10.079, 7.407], [12.863, 5.782, 10.102], [3.615, 3.283, 8.373], [7.645, 8.659, 4.444], [3.318, 6.128, 8.112], [10.382, 2.621, 5.925], [12.377, 6.978, 5.859], [0.485, 6.452, 7.496], [5.477, 2.792, 11.672], [3.08, 6.611, 1.588], [1.98, 7.507, 10.455]]}}, "run_times": ["melt and quench on a learned NEP in LAMMPS, and an anneal on PET-MAD-S 1.6, 6 runs (100 atoms): 973 to 1,367 s each on 4 vCPUs (AMD EPYC).", "r²SCAN+rVV10 relaxation in VASP, 6 runs (100 atoms): 712 to 3,127 s each on 16 vCPUs (AMD EPYC, Intel Xeon).", "r²SCAN response to a field in VASP, 3 runs (100 atoms): 3,538 to 6,524 s each on 16 vCPUs (AMD EPYC).", "r²SCAN+rVV10 force constants in VASP, 2 runs (100 atoms): 991 to 999 s each on 16 vCPUs (AMD EPYC).", "r²SCAN+rVV10 elastic constants in VASP, 6 runs (100 atoms): 867 to 2,982 s each on 16 vCPUs (AMD EPYC, Intel Xeon).", "HSE06 levels in VASP, 4 runs (100 atoms): 248 to 416 s each on 16 vCPUs (AMD EPYC).", "r²SCAN optical spectrum in VASP, 4 runs (100 atoms): 428 to 1,024 s each on 16 vCPUs (AMD EPYC, Intel Xeon).", "r²SCAN response to a field in VASP, with no result: 9,222 s on 16 vCPUs (AMD EPYC)."]}